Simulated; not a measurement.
{"material": "amorphous Al₅₆Hf₄₄ oxynitride with 5% N", "nominal_atomic_percent": {"Al": 20.91, "Hf": 16.43, "N": 3.13, "O": 59.53}, "how_its_cells_were_made": "The learned potential PET-MAD-S 1.6 cooled 6 melts of about 100 atoms (starting temperature 4100 to 4500 K) at 91 to 98 K/ps, with its pressure corrected to DFT's, to 45% of their starting temperature, and then to 300 K in a few ps. VASP, in r²SCAN+rVV10 without spin, then relaxed each glass's atoms and volume at 0 K. Springs kept the hot anions from pairing. So fast a quench leaves more disorder than a real glass has, and the composition may really crystallise or unmix.", "cell": "Number 1 of 6. One cell's values scatter about the glass's.", "atoms_in_the_cell": {"Al": 21, "Hf": 16, "N": 3, "O": 59}, "structure": {"method": "A learned potential's quench, last relaxed in r²SCAN+rVV10 by our DFT code.", "cubic_cell_side_angstrom": 10.471, "positions_angstrom": {"Al": [[9.9, 8.75, 6.6], [5.19, 1.28, 5.47], [8.01, 1.77, 6.0], [2.34, 9.71, 9.26], [3.18, 1.84, 0.59], [9.39, 2.89, 8.49], [7.82, 5.39, 9.68], [2.37, 10.38, 6.11], [4.11, 9.02, 3.34], [8.8, 6.57, 4.46], [10.02, 10.42, 4.65], [2.21, 4.67, 2.71], [5.1, 6.33, 9.81], [0.85, 1.54, 9.56], [4.18, 6.35, 4.9], [1.46, 3.14, 6.61], [10.06, 5.93, 1.64], [7.59, 4.05, 1.56], [5.9, 2.49, 0.07], [1.68, 9.78, 2.73], [5.06, 9.48, 0.07]], "Hf": [[9.99, 8.47, 9.77], [9.84, 5.85, 7.16], [9.83, 3.36, 4.1], [6.66, 4.53, 6.58], [4.99, 4.0, 3.3], [5.95, 0.9, 2.47], [7.94, 0.56, 9.36], [4.33, 2.05, 8.07], [2.4, 1.94, 3.62], [6.3, 7.12, 2.08], [9.15, 0.96, 1.85], [2.32, 7.11, 7.9], [2.64, 7.21, 0.74], [6.87, 9.14, 4.85], [6.91, 7.98, 8.39], [2.39, 4.2, 9.25]], "N": [[4.59, 2.14, 3.98], [3.03, 3.52, 7.51], [3.3, 6.01, 9.49]], "O": [[0.27, 7.73, 7.76], [5.46, 9.12, 1.84], [2.6, 9.19, 7.58], [6.86, 3.99, 10.37], [1.65, 2.75, 0.12], [6.63, 9.58, 9.7], [2.68, 10.13, 4.24], [8.04, 5.87, 5.93], [8.68, 6.83, 8.87], [5.02, 7.64, 4.0], [6.27, 5.75, 8.38], [10.08, 7.53, 1.03], [8.77, 9.41, 5.38], [8.9, 5.03, 0.7], [7.69, 7.64, 3.57], [3.13, 6.74, 6.17], [7.86, 3.39, 5.34], [8.69, 9.31, 8.15], [9.55, 1.96, 10.02], [5.23, 10.19, 4.1], [9.6, 5.45, 3.33], [4.8, 0.9, 0.74], [2.42, 0.71, 1.91], [4.2, 3.09, 10.02], [2.87, 0.98, 9.3], [10.03, 7.19, 5.56], [0.04, 4.15, 6.08], [8.59, 4.41, 8.23], [10.44, 9.9, 3.01], [6.83, 6.73, 0.17], [1.39, 5.63, 1.52], [9.08, 9.98, 0.38], [7.74, 0.23, 3.11], [0.62, 2.58, 8.12], [0.67, 10.27, 9.43], [6.64, 5.21, 2.62], [9.47, 1.54, 5.05], [0.32, 1.91, 2.91], [3.35, 9.17, 0.14], [3.52, 5.48, 3.51], [5.97, 2.92, 1.9], [5.03, 7.99, 9.17], [1.83, 1.71, 5.59], [0.65, 9.88, 5.95], [6.79, 0.59, 5.71], [7.32, 1.31, 0.78], [5.38, 5.06, 5.16], [1.53, 7.97, 9.74], [1.03, 5.4, 8.27], [8.59, 2.95, 2.5], [3.99, 0.65, 6.6], [6.15, 1.63, 9.0], [4.53, 6.58, 1.17], [5.68, 2.72, 6.63], [2.64, 8.32, 2.52], [1.44, 3.8, 3.98], [6.43, 8.26, 6.52], [3.24, 3.32, 2.13], [8.48, 1.67, 7.67]]}}, "density": {"method": "The volume that VASP's r²SCAN+rVV10 gave after the learned potential's quench.", "known_error": "It was 4% from the measured density (root mean square) in 45 oxide glasses and dense films.", "g_per_cm3": 6.38}, "thermal_conductivity": {"method": "Calculated by the harmonic theory of Allen and Feldman, in r²SCAN+rVV10 without spin, by our plane-wave PAW DFT code. That relaxed the cell's atoms again at its volume, to 0.003 eV/Å, and found its force constants by perturbation theory, at 500 eV and Γ. They were interpolated to 4×4×4 wavevectors, with the long-ranged forces of the Born charges. A mode's diffusivity sums its couplings to the others by the heat flux, and we gave that sum's delta function a Gaussian's standard deviation of 1.4 meV, which is four spacings of the lower half of the modes. The modes have Bose–Einstein statistics, and the structure is frozen at every temperature. Anharmonicity, the long free paths of sound waves, any electrons' heat and a film's interfaces are left out.", "known_error": "It usually reads low, and it failed its check on films. For about 55 bulk oxide glasses at room temperature, it gave a median 0.8 of the measured value, and 0.65 to 1.1 for eight in ten. About a quarter of those were measured as diffusivities, which we multiplied by our own heat capacities. For 19 oxide and nitride films the median was 0.8 too, but that range was 0.5 to 1.6, and it predicted the changes between one laboratory's films no better than assuming none. In–Zn and In–Ga–Zn oxides read 0.45 to 0.75, and no oxide of Hf or Zr could be checked. Other temperatures are nearly unchecked, and the cold values can be much lower still, as Si₃N₄'s was at 100 K.", "at_300_k_w_per_m_k": 0.866, "along_x_y_and_z_at_300_k_w_per_m_k": [0.909, 0.865, 0.823], "by_temperature_w_per_m_k": {"100 K": 0.359, "150 K": 0.534, "200 K": 0.676, "250 K": 0.785, "300 K": 0.866, "400 K": 0.971, "500 K": 1.03, "600 K": 1.07}}, "dielectric_response": {"method": "Perturbation theory in r²SCAN+rVV10 by our DFT code, on a shifted 2×2×2 mesh, with the ions' part from the harmonic modes at Γ. One soft mode can dominate that part in a cell.", "known_error": "These weren't themselves checked against measurements. In 356 oxide cells both constants were a median 2% above those of a method in VASP, whose static constant erred by about 25% against measured oxides. That one was 1.6 to 1.8 times too high for five of nine films with much La or Zr, and only 0.4 to 0.6 of the four highest measured constants, those of Nb₂O₅, SrTa₂O₆, LaLuO₃ and a bismuth borate.", "electronic_dielectric_constant": 3.65, "static_dielectric_constant": 13.2, "mean_born_charges_e": {"Al": 2.88, "Hf": 4.66, "N": -2.64, "O": -2.15}}, "run_times": ["r²SCAN+rVV10 relaxation, perturbation theory with a field and Allen–Feldman sums in our DFT code (99 atoms): 518 s on 16 vCPUs (AMD EPYC)."]}